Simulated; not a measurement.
{"formula": "Sr2SnSe5", "space_group": "P2_12_12", "property": "relaxed structure and ground state", "method": {"name": "RPBE", "program": "dft", "in_general": "The crystal is relaxed with density functional theory in a plane-wave PAW code, using RPBE, a GGA functional, with spin. DFT starts from a learned potential's guess (PET-MAD or PET-OMat) where that lies near the starting structure, and from the starting structure too where the guess goes far. A few collinear magnetic orders are tried wherever a moment survives, and the relaxation keeps the starting symmetry unless such an order lowers it. All this is at 0 K, for perfectly ordered crystals, without zero-point energy, spin–orbit coupling, a Hubbard U or long-range dispersion forces."}, "structure": {"cell": {"a": 12.385, "b": 17.167, "c": 8.93}, "sites": [["Sr", "4c", 0.114, 0.1808, 0.2556], ["Sr", "4c", 0.1183, 0.1818, 0.7586], ["Sr", "4c", 0.2436, 0.4343, 0.2434], ["Sr", "4c", 0.2476, 0.431, 0.743], ["Sn", "4c", 0.0517, 0.6024, 0.5149], ["Sn", "4c", 0.0926, 0.6761, 0.9838], ["Se", "2a", 0, 0, 0.3523], ["Se", "2a", 0, 0, 0.8428], ["Se", "2b", 0, 0.5, 0.292], ["Se", "2b", 0, 0.5, 0.7292], ["Se", "4c", 0.0577, 0.8914, 0.5092], ["Se", "4c", 0.0624, 0.8933, 0.0084], ["Se", "4c", 0.1172, 0.3266, 0.9964], ["Se", "4c", 0.1301, 0.3209, 0.495], ["Se", "4c", 0.1255, 0.7352, 0.7186], ["Se", "4c", 0.1338, 0.7555, 0.2206], ["Se", "4c", 0.243, 0.0757, 0.5128], ["Se", "4c", 0.2459, 0.5735, 0.9885]], "relaxed_in": "RPBE", "starting_structure": "a measured one from the Crystallography Open Database", "before_relaxation": {"space_group": "P2_12_12", "cell": {"a": 12.057, "b": 16.583, "c": 8.639}, "sites": [["Sr", "4c", 0.1148, 0.1787, 0.2545], ["Sr", "4c", 0.1172, 0.1793, 0.7584], ["Sr", "4c", 0.2457, 0.4294, 0.2415], ["Sr", "4c", 0.247, 0.4291, 0.7404], ["Sn", "4c", 0.053, 0.6034, 0.5], ["Sn", "4c", 0.0927, 0.674, 0.9855], ["Se", "2a", 0, 0, 0.3489], ["Se", "2a", 0, 0, 0.8433], ["Se", "2b", 0, 0.5, 0.273], ["Se", "2b", 0, 0.5, 0.7204], ["Se", "4c", 0.0579, 0.8914, 0.5117], ["Se", "4c", 0.061, 0.8933, 0.0115], ["Se", "4c", 0.1179, 0.3254, 0.9945], ["Se", "4c", 0.1279, 0.3186, 0.495], ["Se", "4c", 0.1309, 0.7389, 0.723], ["Se", "4c", 0.1333, 0.7482, 0.2344], ["Se", "4c", 0.2424, 0.0731, 0.5132], ["Se", "4c", 0.2454, 0.5698, 0.9876]]}}, "values": {"volume_Å3_per_atom": 29.67, "density_g_per_cm3": 4.82, "formation_energy_eV_per_atom": -1.098, "band_gap_eV": 0.99, "least_direct_gap_eV": 1.01, "magnetic_order": "none"}, "measured": ["Measured at an unlisted temperature: a = 12.057 Å, b = 16.583 Å and c = 8.639 Å (Assoud et al., Chemistry of Materials, 2004; COD 4000404). The relaxed volume is 9.9% larger. In the measured cell, the relaxed fractional coordinates put every atom within 0.17 Å of its measured place."], "notes_on_the_results": {"notes": ["Relaxed Sr₂SnSe₅: space group P2_12_12, 64 atoms in the primitive cell, 29.67 Å³ per atom, 4.82 g/cm³", "Neighbours: Sr1 and Sr2 have 9 Se at 3.22 to 3.53 Å. Sr3 has 9 Se at 3.25 to 3.80 Å. Sr4 has 9 Se at 3.26 to 3.45 Å. Sn1 has 5 Se at 2.60 to 3.06 Å. Sn2 has 4 Se at 2.57 to 2.61 Å [SnSe₄, with angles of 99 to 136°]. Se1 and Se2 have 2 Se at 2.44 to 2.48 Å (107 to 110° apart) and 4 Sr at 3.45 to 3.53 Å. Se3 and Se4 have 2 Sn at 2.68 to 2.73 Å (86 to 89° apart) and 2 Sr at 3.25 to 3.29 Å. Se5 and Se6 have 1 Se at 2.44 to 2.48 Å and 4 Sr at 3.30 to 3.41 Å. Se7, Se8, Se11 and Se12 have 1 Sn at 2.59 to 2.61 Å and 4 Sr at 3.22 to 3.41 Å. Se9 has 2 Sn at 2.61 and 3.06 Å and 3 Sr (1 at 3.36, 1 at 3.37 and 1 at 3.80 Å). Se10 has 1 Sn at 2.57 Å and 3 Sr (1 at 3.27, 1 at 3.32 and 1 at 3.37 Å). The shortest Sn–Sn distance is 3.74 Å.", "Formation energy: −1.098 eV per atom, from fcc Sr (space group Fm-3m, ferromagnetic in RPBE, unlike the real metal), grey Sn (space group Fd-3m) and trigonal Se (space group P3_121).", "Magnetism: no moments survive from a start with parallel spins.", "Band gap (RPBE): 0.99 eV, indirect, from a point near k = (0.33, 0, 0) to Γ. At their nearest, the two edges' k-points lie 0.17 Å⁻¹ apart. The least direct gap is 1.01 eV, at Γ. Here k is in the reciprocal axes of the conventional cell."]}, "run_times": {"this_calculation": ["The learned potential PET-MAD, first guess at the structure, which DFT may not use (64 atoms): 13 s on 4 vCPUs (AMD EPYC).", "RPBE single point, 2 runs (64 atoms): 83 s (24 k-points) and 1.8 min (8 k-points, spin-polarised) on 16 vCPUs (AMD EPYC).", "RPBE relaxation (64 atoms, 8 k-points, 8 steps): 2.1 min on 16 vCPUs (Intel Xeon).", "RPBE single point with band energies, 2 runs (64 atoms, 8 k-points): 63 s (bands at 11 k-points) and 4.1 min (bands at 33 k-points) on 16 vCPUs.", "Together these used 2.8 vCPU-hours."]}}